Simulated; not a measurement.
{"formula": "GaTi4Te8", "space_group": "F-43m", "property": "orbital make-up of the electronic states", "method": {"name": "r²SCAN+rVV10, with Löwdin's projections of the states", "program": "our DFT code", "known_error": "In our tests on 61 crystals, our DFT code and VASP agreed within 0.05 eV on a centre and 1 point on a share nine times in ten, but another choice of orbitals often changes a share by 10 to 60% of itself, and typically moves a centre by 0.1 eV, or by 0.3 for an early metal's d and 0.7 for a metal's p."}, "notes": ["Our DFT code projects the states on free atoms' orbitals, made orthogonal by Löwdin's method, and our own script averages over energy, so counts and shares are approximate.", "A shell's centre is the mean energy of the middle 80% of its filled states, over all its element's atoms, and its marks are the means around their 10% and 90% points. Its count includes its share of the bonds, so a formally empty shell has one too.", "Energies are from the Fermi level, and states are counted down to −17 eV. A shell may have gaps between its marks, so its centre is a mean and needn't be a level. Weight in a distant band can pull a mark far out, and the centre too.", "Densities of states are of both spins, and are converged to about 5%, except beside narrow peaks and in dips. Those at the Fermi level are averaged over about 0.1 eV, so beside a steep edge they take in its tail.", "The rest of the states lies in shells that aren't named, such as most elements' outer s, or in no orbital, as between the atoms. Most metals' empty p shells aren't projected on, so their neighbours' counts and shares take in part of that weight.", "These states are calculated without spin–orbit coupling, which would split Te 5p.", "The remaining notes are on the crystal's structure and ground state.", "r²SCAN+rVV10 can give a metal moments that are too large, or that the real one lacks, and can choose the wrong order."], "caution": "Some of these results are doubtful; see the notes after them.", "values": {"filled_shells": {"Ga 4s": {"electrons_per_atom": 1.2, "centre_eV": -7.27, "lower_mark_eV": -12.0, "upper_mark_eV": -3.4}, "Ga 4p": {"electrons_per_atom": 1.9, "centre_eV": null, "lower_mark_eV": null, "upper_mark_eV": -1.4}, "Ti 3d": {"electrons_per_atom": 2.8, "centre_eV": -1.82, "lower_mark_eV": -5.1, "upper_mark_eV": -0.1}, "Te 5s": {"electrons_per_atom": 1.8, "centre_eV": -11.16, "lower_mark_eV": -12.0, "upper_mark_eV": -8.5}, "Te 5p": {"electrons_per_atom": 4.4, "centre_eV": -2.72, "lower_mark_eV": -4.7, "upper_mark_eV": -1.1}}, "states_at_the_fermi_level_per_eV_per_atom": 0.14, "mean_states_per_eV_per_atom_in_ranges_from_the_fermi_level": {"−1.5 to 0 eV": 0.6, "−0.3 to 0 eV": 0.73, "0 to 0.3 eV": null, "0 to 1.5 eV": 0.67}, "shares_at_the_fermi_level_percent": {"Ti 3d": 85, "Te 5p": 12, "the rest": 3}, "states_at_the_fermi_level_per_eV_per_atom_of_its_element": {"Ga 4s": 0.002, "Ga 4p": 0.004, "Ti 3d": 0.38, "Te 5s": 0.001, "Te 5p": 0.026}}, "structure": {"cell": {"a": 11.246}, "sites": [["Ga", "4a", 0, 0, 0], ["Ti", "16e", 0.3916, 0.3916, 0.3916], ["Te", "16e", 0.1352, 0.1352, 0.1352], ["Te", "16e", 0.6307, 0.6307, 0.6307]], "relaxed_in": "r²SCAN+rVV10", "starting_structure": "a calculated one from the Open Quantum Materials Database"}, "ground_state": {"method": "r²SCAN+rVV10", "program": "our DFT code", "energy_above_hull_meV_per_atom": 13, "magnetic_order": "antiferromagnetic"}, "notes_on_the_results": {"notes": ["Part of Ga 4p lies far down, among the s bands, which pull its lower mark down to −11.4 eV, and can pull its centre too, which comes out at −5.24 eV, so neither is given as a value.", "No mean is given from 0 to 0.3 eV, since so many states lie near the range's far end that the table's steps of 0.05 eV, with a slight error in the Fermi level, could change it by over a tenth.", "Averaged over about 0.1 eV, the curve that gives the ranges' means has 0.682 at its own Fermi level, so the figures at the Fermi level depend much on how the states are smeared and sampled.", "Within 1.5 eV of the Fermi level the density of states, per eV and atom and averaged over about 0.1 eV, is highest (1.53) at +1.25 eV. Within 1.5 eV of the Fermi level it is lowest (0.12) at +0.15 eV.", "The remaining notes are on the crystal's structure and ground state.", "In its magnetic order, a distortion shifts atoms by up to 0.09 Å, which is averaged out in the structure that is given.", "The ground state's bands, in r²SCAN+rVV10, touch or overlap only slightly, and that functional can close a real gap."]}, "run_times": {"this_property": ["Our DFT code, r²SCAN+rVV10 single point with density of states (26 atoms, 6×6×6 k-mesh, 10×10×10 k-mesh for the density of states, spin-polarised): 8.7 min on 16 vCPUs (AMD EPYC)."]}}